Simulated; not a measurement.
{"material": "amorphous SiO₂/largely crystalline HfO₂ with an oxide layer of 50% In and 50% Sr", "family": "dipole layers between amorphous silica and largely crystalline hafnia", "design": {"dopant": "Sr", "codopant": "In", "share": 50}, "added_cations_1e14_per_cm2": {"In": 3.63, "Sr": 3.63}, "method": "Learned potentials made this structure. NEP89 quenched the two films, and PET-MAD relaxed them, and then, with every mass set to 25 u, melted the middle of the stack at 5000 K, held it at 3200 K for 4.5 ps, cooled it to 1400 K in 9 ps and then to 100 K, and relaxed it. r²SCAN at 500 eV (PAW, Γ point, dipole correction) then relaxed it for up to 12 steps, towards 0.12 eV/Å. Atoms tagged 0 stayed where the potentials put them, and those tagged 2 moved as one body. The undoped stacks' and crystalline oxides' values were calculated beforehand in the DFT code, with the same PAW files. A threshold shift is the vacuum step of a blank, which is the same stack with a layer of HfO₂, less this stack's.", "check_against_measurements": "This method missed its check: for six elements, differences between mean shifts were 0.32 V off, where 0.25 was allowed and predicting no change gives 0.44. That supports a large change's direction, and not its size. The other quantities are unchecked. No measured shift was compared for In. Measured with Sr alone, in other stacks: the most negative of five caps of unknown dose (Kirsch et al., Applied Physics Letters, 2008), whose shifts were 0.25 to 0.6 V in size (Sivasubramani et al., VLSI Symposium 2007).", "limits": "There is no silicon channel, gate metal or fixed charge, and the layer was put at the interface by hand. The potentials have no explicit long-range electrostatics. PET-MAD's energies favour large dipoles more than r²SCAN's do, so it probably exaggerates differences between layers. The slab's free faces can set its gap. The melt's height is fixed by an assumed volume for each oxide, which the added thickness mostly repeats.", "note": "This is one small glass. Its step scatters from glass to glass by 0.6 to 1.2 V, depending on the layer, so only the mean of many is a prediction. A state's shares are as the DFT code divides it among the atoms, and another division would give other shares.", "zero_of_the_shifts": "The blank only adds HfO₂ to HfO₂, which should shift nothing, yet its vacuum step lies 0.26 ± 0.05 V from that of the stack with no layer, for an unknown cause. So the zero of these shifts is unsure by about that much, and those from the blank were mostly more negative than the measured ones.", "threshold_shift_of_all_cells_V": {"mean": -0.814, "standard_error": 0.07, "cells": 127, "mean_from_the_stack_with_no_layer": -0.549}, "r2SCAN": {"vacuum_step_hafnia_less_silica_eV": -0.674, "slab_gap_eV": 3.279, "highest_filled_state_shares": {"O": 0.95, "Si": 0.0, "Hf": 0.01, "Sr": 0.0, "In": 0.03}, "lowest_empty_state_shares": {"O": 0.55, "Si": 0.03, "Hf": 0.05, "Sr": 0.09, "In": 0.28}, "threshold_shift_V": -0.324, "largest_force_left_eV_per_angstrom": 0.174, "dopants": {"In": {"effective_coordination_number": 4.49, "oxygen_bond_angstrom": 2.11, "share_of_its_oxygens_on_Si": 0.2, "share_of_its_oxygens_on_Hf": 0.67}, "Sr": {"effective_coordination_number": 5.29, "oxygen_bond_angstrom": 2.563, "share_of_its_oxygens_on_Si": 0.32, "share_of_its_oxygens_on_Hf": 0.63}}, "Si_O_Si_bridges": 46, "oxygens_on_one_Si": 4, "O_O_bonds": 0}, "structure_from_the_learned_potentials": {"cell_angstrom": [10.5, 10.5, 29.0], "elements": "O O Si Si Si Si O Si O O O Si O O O O O O O O Si Si Si Si O O O O O O O Si O O O O O O Si O Si O O O Si Si Si Si O O Si Si Si O O O Si O O O O O O Si Si Si O O O O O O Hf O O O Hf O Hf O O Hf Hf O Hf O O O O Hf O Hf Hf O O O O O O O O O O O O O O O O Hf O O Hf Hf O Hf O O O O Hf Hf Hf O Hf Hf Hf Hf O O O O O O Hf O O O O Hf Hf O O Hf O O O O Sr In O O Sr Sr O In Sr In In O O O", "tags": "010000111110011101010010010000100010011011011011111011111011000100110000112111222221222122211122112221212111111212222112121212211211222112112121111111111111111111", "positions_angstrom": [[1.488, 1.186, 6.999], [3.649, 1.369, 10.035], [5.208, 3.607, 6.343], [2.001, 6.512, 8.564], [0.108, 1.765, 7.693], [2.524, 10.424, 6.773], [0.298, 3.629, 11.214], [7.977, 0.986, 12.072], [3.497, 3.218, 11.846], [3.984, 0.149, 18.288], [6.953, 2.288, 12.115], [10.142, 4.735, 7.993], [2.964, 9.984, 8.292], [7.163, 8.03, 10.708], [4.049, 0.552, 12.453], [8.021, 0.517, 13.59], [0.076, 7.246, 5.199], [8.985, 8.421, 12.459], [6.92, 10.474, 6.212], [3.884, 9.299, 14.303], [5.449, 0.636, 6.545], [6.545, 5.991, 6.485], [4.147, 4.698, 11.604], [3.738, 6.014, 6.208], [5.057, 3.62, 7.959], [6.69, 3.856, 9.953], [7.717, 6.801, 5.729], [5.443, 2.107, 5.866], [2.614, 6.814, 5.375], [1.752, 9.341, 5.841], [2.244, 7.138, 10.02], [5.653, 4.68, 9.023], [9.348, 0.839, 7.184], [1.266, 7.563, 7.568], [5.256, 9.569, 9.893], [9.539, 5.99, 7.173], [3.376, 6.123, 7.793], [3.651, 8.477, 11.833], [9.626, 4.719, 10.93], [9.103, 8.836, 6.314], [4.488, 9.48, 12.826], [0.265, 1.725, 9.323], [10.342, 3.314, 7.213], [9.493, 1.459, 11.681], [6.87, 3.786, 11.544], [9.23, 7.217, 6.129], [3.225, 1.639, 11.576], [7.298, 8.082, 12.38], [4.457, 5.096, 10.049], [9.239, 4.586, 9.358], [0.288, 2.022, 10.929], [4.172, 0.146, 9.17], [2.564, 7.313, 11.601], [8.339, 4.395, 11.908], [10.087, 6.171, 11.424], [1.195, 7.882, 12.346], [10.158, 7.284, 12.615], [7.96, 9.428, 8.409], [1.611, 1.385, 11.653], [7.529, 0.107, 10.788], [6.523, 4.466, 5.917], [3.907, 4.44, 5.78], [3.986, 0.092, 6.026], [6.947, 9.418, 9.835], [1.427, 7.761, 5.951], [8.323, 10.082, 6.982], [5.644, 4.57, 12.282], [3.157, 5.869, 12.145], [5.176, 6.732, 6.018], [1.083, 5.178, 8.604], [6.45, 5.825, 8.135], [5.37, 0.556, 8.165], [7.547, 1.994, 19.602], [2.303, 2.985, 19.869], [7.538, 4.317, 21.978], [0.75, 5.833, 18.002], [5.876, 9.603, 18.522], [7.796, 8.541, 18.537], [7.538, 8.098, 23.357], [0.543, 6.851, 21.776], [4.038, 4.322, 21.988], [5.788, 5.433, 22.262], [4.036, 8.101, 23.363], [7.443, 0.561, 18.099], [5.788, 0.189, 22.27], [0.538, 4.322, 21.988], [9.288, 1.552, 23.75], [9.273, 3.152, 19.995], [2.287, 1.557, 23.757], [4.038, 2.853, 23.381], [5.788, 1.554, 23.748], [0.74, 6.937, 19.671], [7.356, 6.889, 19.662], [0.436, 3.241, 18.092], [2.288, 9.249, 23.794], [2.288, 4.001, 23.801], [2.356, 7.012, 15.051], [2.503, 8.105, 19.595], [9.284, 3.997, 23.799], [0.541, 9.576, 21.978], [4.03, 1.604, 21.794], [5.796, 5.636, 20.106], [2.286, 6.806, 23.741], [1.898, 4.033, 16.169], [7.536, 1.599, 21.792], [9.323, 5.988, 19.977], [0.143, 8.667, 18.805], [8.958, 9.616, 16.181], [7.924, 3.139, 17.876], [1.039, 2.196, 16.333], [5.786, 0.405, 20.143], [4.026, 6.852, 21.777], [9.21, 9.953, 18.147], [0.54, 8.099, 23.362], [5.79, 9.245, 23.789], [2.288, 0.195, 22.275], [7.538, 9.572, 21.971], [2.172, 0.488, 20.162], [2.182, 9.196, 16.677], [4.036, 9.576, 21.978], [2.038, 9.726, 18.518], [0.538, 2.852, 23.382], [4.024, 1.761, 19.638], [9.289, 6.802, 23.729], [0.447, 1.972, 19.745], [9.288, 5.433, 22.261], [2.288, 5.439, 22.266], [4.164, 6.847, 19.548], [5.726, 2.858, 19.576], [5.791, 3.999, 23.8], [0.557, 0.711, 17.963], [3.651, 2.687, 17.74], [5.786, 6.805, 23.728], [0.54, 1.604, 21.795], [7.538, 2.85, 23.378], [2.303, 5.627, 20.117], [9.31, 0.52, 20.028], [9.287, 9.242, 23.787], [10.004, 1.978, 15.272], [9.232, 4.572, 18.194], [9.289, 0.189, 22.271], [5.736, 8.173, 19.992], [7.536, 6.845, 21.774], [2.336, 4.314, 18.288], [10.139, 6.787, 14.148], [7.597, 5.859, 17.947], [7.127, 6.947, 13.476], [9.44, 5.004, 16.154], [8.298, 3.357, 14.641], [0.882, 5.781, 15.659], [2.454, 1.152, 15.427], [3.863, 5.535, 18.023], [8.189, 7.218, 15.669], [5.754, 4.111, 17.533], [6.156, 2.134, 15.668], [3.813, 8.056, 16.006], [1.342, 9.556, 14.488], [7.38, 0.386, 15.568], [4.348, 1.128, 16.198], [4.777, 7.924, 17.8], [5.692, 9.892, 16.355], [6.09, 9.213, 12.747]]}, "structure_after_r2SCAN": {"cell_angstrom": [10.5, 10.5, 29.0], "elements": "O O Si Si Si Si O Si O O O Si O O O O O O O O Si Si Si Si O O O O O O O Si O O O O O O Si O Si O O O Si Si Si Si O O Si Si Si O O O Si O O O O O O Si Si Si O O O O O O Hf O O O Hf O Hf O O Hf Hf O Hf O O O O Hf O Hf Hf O O O O O O O O O O O O O O O O Hf O O Hf Hf O Hf O O O O Hf Hf Hf O Hf Hf Hf Hf O O O O O O Hf O O O O Hf Hf O O Hf O O O O Sr In O O Sr Sr O In Sr In In O O O", "tags": "010000111110011101010010010000100010011011011011111011111011000100110000112111222221222122211122112221212111111212222112121212211211222112112121111111111111111111", "positions_angstrom": [[1.488, 1.186, 6.999], [3.641, 1.383, 10.007], [5.208, 3.607, 6.343], [2.001, 6.512, 8.564], [0.108, 1.765, 7.693], [2.524, 10.424, 6.773], [0.326, 3.661, 11.206], [7.992, 0.991, 11.938], [3.506, 3.218, 11.827], [4.099, 0.109, 17.735], [6.982, 2.291, 12.092], [10.142, 4.735, 7.993], [2.964, 9.984, 8.292], [7.161, 8.027, 10.591], [4.094, 0.56, 12.387], [8.164, 0.425, 13.405], [0.076, 7.246, 5.199], [8.989, 8.482, 12.289], [6.92, 10.474, 6.212], [4.062, 9.357, 14.271], [5.449, 0.636, 6.545], [6.545, 5.991, 6.485], [4.145, 4.7, 11.587], [3.738, 6.014, 6.208], [5.057, 3.62, 7.959], [6.693, 3.851, 9.943], [7.717, 6.801, 5.729], [5.443, 2.107, 5.866], [2.614, 6.814, 5.375], [1.752, 9.341, 5.841], [2.263, 7.161, 9.997], [5.653, 4.68, 9.023], [9.348, 0.839, 7.184], [1.266, 7.563, 7.568], [5.228, 9.547, 9.868], [9.539, 5.99, 7.173], [3.376, 6.123, 7.793], [3.685, 8.454, 11.83], [9.636, 4.729, 10.913], [9.103, 8.836, 6.314], [4.542, 9.492, 12.741], [0.328, 1.753, 9.299], [10.342, 3.314, 7.213], [9.481, 1.502, 11.525], [6.87, 3.796, 11.533], [9.23, 7.217, 6.129], [3.234, 1.65, 11.552], [7.318, 8.103, 12.245], [4.465, 5.099, 10.036], [9.234, 4.581, 9.349], [0.331, 2.06, 10.892], [4.172, 0.146, 9.17], [2.567, 7.324, 11.587], [8.349, 4.397, 11.884], [10.092, 6.188, 11.379], [1.185, 7.964, 12.228], [10.164, 7.363, 12.503], [7.96, 9.428, 8.409], [1.619, 1.393, 11.648], [7.483, 0.162, 10.659], [6.523, 4.466, 5.917], [3.907, 4.44, 5.78], [3.986, 0.092, 6.026], [6.919, 9.425, 9.769], [1.427, 7.761, 5.951], [8.323, 10.082, 6.982], [5.641, 4.566, 12.272], [3.126, 5.854, 12.066], [5.176, 6.732, 6.018], [1.083, 5.178, 8.604], [6.45, 5.825, 8.135], [5.37, 0.556, 8.165], [7.628, 1.949, 19.173], [2.376, 2.955, 19.534], [7.638, 4.273, 21.546], [0.824, 5.837, 17.572], [5.994, 9.518, 18.098], [7.937, 8.452, 18.11], [7.639, 8.054, 22.924], [0.644, 6.807, 21.343], [4.139, 4.279, 21.555], [5.89, 5.39, 21.829], [4.137, 8.057, 22.93], [7.595, 0.498, 17.704], [5.889, 0.146, 21.837], [0.639, 4.278, 21.555], [9.389, 1.508, 23.317], [9.337, 3.099, 19.544], [2.388, 1.513, 23.324], [4.139, 2.809, 22.948], [5.889, 1.51, 23.315], [0.84, 6.899, 19.262], [7.457, 6.804, 19.246], [0.551, 3.224, 17.719], [2.389, 9.205, 23.361], [2.389, 3.958, 23.368], [2.574, 6.632, 14.53], [2.6, 8.059, 19.192], [9.385, 3.953, 23.366], [0.642, 9.532, 21.545], [4.131, 1.56, 21.362], [5.884, 5.584, 19.689], [2.387, 6.763, 23.308], [1.996, 4.016, 15.776], [7.637, 1.555, 21.36], [9.418, 5.915, 19.551], [0.268, 8.658, 18.526], [9.244, 9.594, 15.847], [8.026, 3.049, 17.364], [1.238, 2.186, 15.981], [5.866, 0.356, 19.686], [4.127, 6.808, 21.344], [9.372, 9.887, 17.837], [0.641, 8.055, 22.929], [5.891, 9.201, 23.356], [2.389, 0.151, 21.842], [7.639, 9.528, 21.538], [2.307, 0.427, 19.71], [2.003, 8.951, 16.256], [4.137, 9.532, 21.545], [2.197, 9.652, 18.062], [0.639, 2.808, 22.949], [4.102, 1.723, 19.18], [9.39, 6.758, 23.297], [0.572, 1.933, 19.337], [9.389, 5.389, 21.829], [2.388, 5.395, 21.833], [4.257, 6.796, 19.129], [5.82, 2.808, 19.099], [5.892, 3.955, 23.367], [0.709, 0.668, 17.571], [3.656, 2.694, 17.405], [5.887, 6.761, 23.295], [0.641, 1.56, 21.362], [7.639, 2.806, 22.945], [2.412, 5.587, 19.686], [9.418, 0.48, 19.633], [9.388, 9.198, 23.354], [10.236, 1.819, 14.883], [9.306, 4.494, 17.791], [9.39, 0.145, 21.838], [5.858, 8.099, 19.543], [7.637, 6.802, 21.341], [2.439, 4.288, 17.919], [10.148, 6.98, 14.059], [7.644, 5.763, 17.53], [7.152, 6.938, 13.293], [9.541, 4.89, 15.766], [8.452, 3.255, 14.423], [0.933, 5.757, 15.316], [2.557, 1.054, 15.09], [3.96, 5.525, 17.564], [8.101, 7.288, 15.512], [5.776, 3.961, 16.998], [6.17, 1.938, 15.308], [3.661, 7.79, 15.681], [0.792, 9.845, 14.336], [7.594, 0.369, 15.38], [4.505, 0.665, 15.561], [4.706, 7.962, 17.415], [6.095, 9.603, 15.994], [6.139, 9.25, 12.606]]}, "run_times": ["melt and quench of 2 cells with the learned potential PET-MAD, 64 runs (162 atoms): 3,182 to 5,678 s each on 4 vCPUs (AMD EPYC, Intel Xeon).", "r²SCAN relaxation, 128 runs (162 atoms): 132 to 921 s each on 16 vCPUs (AMD EPYC, Intel Xeon).", "HSE06 single point, 4 runs (162 atoms): 503 to 770 s each on 16 vCPUs (AMD EPYC)."]}